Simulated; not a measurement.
{"formula": "C13H11NS2", "space_group": "P-1", "property": "refractive index and optical absorption", "method": {"name": "r²SCAN+rVV10 by independent particles, moved to HSE06's gap, without excitons, local fields, phonons or spin–orbit coupling", "program": "dft", "known_error": "In our tests on three crystals of molecules or rare-gas atoms the refractive index was 6 to 9% too high, partly because their relaxed cells are denser than the measured ones."}, "notes": ["Local fields, which are strong in a molecule or a molecular ion, would lower the index most along its bonds, and can halve the birefringence.", "The onsets rest on HSE06's gap, which is too narrow in such crystals, and leave out excitons, which lower a real edge and so take back much of that error, or reverse it. In our two tests, that gap lay 0.3 and 0.4 eV above the measured edge of absorption.", "Coordinates of k are in the reciprocal axes of the conventional cell.", "The remaining notes are on the crystal's structure and ground state.", "In a crystal of molecules, the gap in r²SCAN+rVV10 was typically 35 to 45% narrower than by G₀W₀ in our tests."], "values": {"refractive_index_at_long_wavelengths": 1.95, "electronic_permittivity": 3.8, "refractive_index_at_589_nm": 2.05, "refractive_index_at_589_nm_by_polarisation": {"nearly perpendicular to the bc plane": 1.66, "at 42° from b": 2.12, "at 25° from c": 2.33}, "birefringence_at_long_wavelengths": 0.529, "birefringence_at_589_nm": 0.668, "abbe_number": 9.8, "onset_of_direct_absorption_at_1_per_μm_eV": 3.06, "onset_above_band_gap_eV": 0.1, "onset_of_direct_absorption_at_10_per_μm_eV": 3.08, "direct_absorption_at_589_nm_per_μm": 0, "efficiency_of_an_ideal_solar_cell_0.5_μm_thick_by_direct_absorption_percent": 3.8}, "structure": {"cell": {"a": 7.208, "b": 8.328, "c": 9.958, "alpha": 108.48, "beta": 98.87, "gamma": 97.07}, "sites": [["C", "2i", 0.0962, 0.2629, 0.0286], ["C", "2i", 0.1009, 0.1361, 0.892], ["C", "2i", 0.1119, 0.0299, 0.7799], ["C", "2i", 0.2046, 0.442, 0.6888], ["C", "2i", 0.2168, 0.2937, 0.5754], ["C", "2i", 0.2221, 0.5989, 0.6697], ["C", "2i", 0.2482, 0.304, 0.4457], ["C", "2i", 0.2525, 0.6138, 0.537], ["C", "2i", 0.2676, 0.4637, 0.4227], ["C", "2i", 0.2983, 0.7861, 0.3999], ["C", "2i", 0.3032, 0.4843, 0.2927], ["C", "2i", 0.3215, 0.6471, 0.2806], ["C", "2i", 0.396, 0.8973, 0.1561], ["H", "2i", -0.0111, 0.2155, 0.0802], ["H", "2i", 0.0668, 0.3832, 0.015], ["H", "2i", 0.1307, 0.9384, 0.6813], ["H", "2i", 0.1843, 0.4317, 0.7916], ["H", "2i", 0.2028, 0.1707, 0.592], ["H", "2i", 0.2151, 0.7152, 0.7559], ["H", "2i", 0.2596, 0.1905, 0.3586], ["H", "2i", 0.2598, 0.9381, 0.168], ["H", "2i", 0.3086, 0.9144, 0.3932], ["H", "2i", 0.4343, 0.9145, 0.0592], ["H", "2i", 0.5085, 0.9746, 0.249], ["N", "2i", 0.2666, 0.7714, 0.5222], ["S", "2i", 0.333, 0.3074, 0.1478], ["S", "2i", 0.3802, 0.6698, 0.1229]], "relaxed_in": "r²SCAN+rVV10", "starting_structure": "a measured one from the Crystallography Open Database"}, "ground_state": {"method": "r²SCAN+rVV10", "program": "dft", "energy_above_hull_meV_per_atom": 260, "magnetic_order": "none"}, "notes_on_the_results": {"notes": ["Every transition is moved up by 0.70 eV, which makes the least direct gap 3.06 eV, as in HSE06. The band gap in HSE06 is 2.95 eV, and without phonons nothing is absorbed between the two.", "The transition across r²SCAN+rVV10's least direct gap, at a point near k = (0.38, −0.13, 0.38), is weak: its Kane energy 2|p|²/m is 0.45 eV, as a mean over polarisations. The first transition at that point whose mean Kane energy is 1 eV or more lies 1.40 eV higher. But absorption is strong just above that gap, so the transition across the least direct gap doesn't describe the edge.", "Some polarisation reaches 1 per μm at 3.06 eV, and at 4.06 eV all of them do, a spread of 1.00 eV. The first polarisation lies at 10° from b and the last at 17° from a, 87° apart.", "Up to 10 eV, the mean ε₂, smoothed by 0.1 eV, has 6 peaks, of which the lowest in energy and the most prominent are 1.9 at 3.2 eV, 4.2 at 4.6 eV, 3.4 at 5.5 eV and 2.8 at 7.6 eV.", "Sunlight (AM1.5G) offers 2.1 mA/cm² above the band gap of 2.95 eV, of which a film 500 nm thick on a mirror, with no reflection at its front, absorbs 1.6 by direct transitions. With only the radiative loss of a perfect absorber with that gap, a film's efficiency would be 3.8%."]}, "run_times": {"this_property": ["HSE06 single point with band energies (54 atoms, 24 k-points, bands at 5 k-points): 29 s on 32 vCPUs (AMD EPYC).", "r²SCAN+rVV10 single point with independent-particle optics (54 atoms, 36 k-points, 212 bands, k·p interpolation between the k-points): 42 s on 16 vCPUs (AMD EPYC).", "r²SCAN+rVV10 single point with independent-particle optics (54 atoms, 36 k-points, 1 k-point for the optics, 71 empty bands): 28 s on 16 vCPUs (AMD EPYC).", "Together these used 34 vCPU-minutes."]}}